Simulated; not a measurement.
{"molecule": "GaMe2Br", "what": "The cross section and rate for the ionisation of bromodimethylgallium by electrons, with its polarisability, in the gas", "formula": "C2H6BrGa", "ligands": {"Me": "methyl"}, "about": "Each species is calculated as one molecule in vacuum, in its lowest form found. Molecules are chosen to fill series, and some have never been made.", "series": ["The ions of MMe2Br, in the gas", "The ions of GaBrX2, in the gas", "The ions of GaMe2X, in the gas", "The ions of GaMeₙBr, in the gas", "The ions of GaMe₃₋ₙBrₙ, in the gas"], "method": {"structure": "The lowest form found of the neutral, a singlet, from starts that the learned potential OrbMol-v2 proposed. It was relaxed in ωB97X-D3(BJ), in PySCF.", "cross_section": "The binary-encounter-Bethe (BEB) model of Kim and Rudd (Phys. Rev. A 50, 3954), a formula with no fitted constant, on the binding and kinetic energies of Hartree–Fock orbitals from PySCF 2.15.1. Those are in def2-TZVP. The level with the largest share (96%) of the orbital that ωB97X-D3(BJ)'s ion lacks is moved to ωB97M-V's vertical ionisation energy, as is any that lies above that, and the others keep Hartree–Fock's energies, which are often too deep. The rates depend strongly on those levels, so they're rougher than the peak. It's the total over all the ions that a collision gives, but leaves out excitation followed by autoionisation. Orbitals of like energies are listed together. Atoms beyond Ne have that basis uncontracted, and SBKJC core potentials, after Huo and Kim (Chem. Phys. Lett. 319, 576). Ionisation from those cores is left out.", "on_G₀W₀'s_levels": "The same sum, on ωB97X-D3(BJ)'s orbitals in that basis, with their binding energies from PySCF's G₀W₀ (density-fitted, by analytic continuation), and with no level moved. Each estimates a band of the photoelectron spectrum, without spin–orbit coupling, though beyond about 20 eV a real band often breaks up into satellites. Levels that DFT puts deeper than 40 eV only keep DFT's energies, and are marked so. A level's make-up is Löwdin's, in the free atoms' orbitals.", "dipole_and_polarisability": "ωB97M-V without its VV10 term, in PySCF, with all electrons in x2c-TZVPPall and diffuse functions. The polarisability is the electronic part alone, from the dipole in small static fields."}, "checks_against_measurements": ["On 13 measured peak cross sections of main-group molecules (etchants, CO2 and halides of Si, Ga, Ge and Sn), BEB on Hartree–Fock's levels is off by a mean of 1.54 Å² (20.6%), and it misses the limits that were set beforehand (20% in values, 50% in their differences, and 85% of those with the right sign). Its mean signed error is -9.8%, and its largest is 3.71 Å². Its differences between related molecules are 38% off, and 10 of the 11 that are clearly not zero have the right sign. On those 13, BEB on G₀W₀'s levels is off by 22.7%, and misses the limits too. On 7 more (alcohols, oxides of nitrogen and C2H2), which are too few to judge, the two are off by 12.5% and 20.6%, or 16.1% and 19.5% with a rough value for SiMe4.", "The rates, and the cross sections away from the peak, aren't checked.", "On 240 measured photoelectron bands up to 20 eV, of 50 small closed-shell molecules with no metal (matched in order), G₀W₀ is off by a mean of 0.24 eV (1.6%) and at most 1.0 eV, which passes the limit of 3% that was set beforehand. On 58 measured first bands of closed shells, many with heavy atoms, G₀W₀ is off by a mean of 0.15 eV (1.3%) and at most 0.5 eV, which passes the limit of 3% that was set beforehand. Radicals' aren't checked.", "On 16 measured polarisabilities (of hydrides, halides, three metallocenes and OsO4), ωB97M-V is off by a mean of 0.31 Å³ (3.6%), which passes the limit of 6% that was set beforehand, as do its trends. It had no case like this one, so this counts as unchecked."], "vertical_ionisation_energy_eV": {"ωB97M-V": 9.78, "PBE0-D3(BJ)": 9.49, "r²SCAN-D4": 9.34, "B2GP-PLYP-D3(BJ)": 9.73, "CCSD(T)": 9.86}, "Hartree–Fock_orbitals_[binding_eV,kinetic_eV,electrons]": [[10.4, 26.7, 2, "moved to the ionisation energy"], [10.9, 17.9, 2], [11.5, 26.3, 4], [15.2, 26.1, 6], [15.3, 24.4, 4], [25.4, 37.6, 4], [27.1, 19.9, 2], [32.3, 347.9, 10], [123.5, 166.8, 6], [179.5, 88.6, 2], [305.2, 435.9, 4]], "BEB_cross_section_Å²": {"10 eV": 0.033, "12 eV": 0.595, "15 eV": 2.08, "20 eV": 5.23, "30 eV": 9.21, "50 eV": 12.3, "70 eV": 12.8, "100 eV": 12.3, "200 eV": 9.65, "500 eV": 5.73, "1000 eV": 3.53}, "its_peak": {"eV": 70, "Å²": 12.8}, "BEB_rate_coefficient_for_Maxwellian_electrons_m³_per_s": {"kT = 2 eV": {"value": 3.4e-16, "with_the_methods'_highest_and_lowest_ionisation_energies": [3.4e-16, 3.9e-16]}, "kT = 3 eV": {"value": 2.9e-15, "with_the_methods'_highest_and_lowest_ionisation_energies": [2.8e-15, 3.1e-15]}, "kT = 5 eV": {"value": 1.9e-14, "with_the_methods'_highest_and_lowest_ionisation_energies": [1.8e-14, 1.9e-14]}, "kT = 10 eV": {"value": 9.4e-14, "with_the_methods'_highest_and_lowest_ionisation_energies": [9.3e-14, 9.6e-14]}}, "on_G₀W₀'s_levels": {"G₀W₀_levels_[binding_eV,kinetic_eV,electrons,make-up]": [[9.9, 28.3, 2, "65% Br 4p, 29% C 2p"], [10.5, 18.6, 2, "93% Br 4p"], [10.9, 29.5, 2, "60% Br 4p, 22% C 2p"], [11.1, 26.6, 2, "46% C 2p, 32% Br 4p"], [14.4, 27.3, 6, "59% C 2p, 36% H 1s"], [14.5, 25.0, 4, "48% C 2p, 20% H 1s"], [22.3, 44.9, 2, "49% C 2s, 37% H 1s"], [22.4, 52.0, 2, "46% C 2s, 35% H 1s"], [23.3, 57.7, 2, "72% Br 4s"], [26.4, 337.5, 10, "95% Ga 3d"], [105.6, 165.6, 6, "100% Ga 3p", "DFT's"], [156.4, 87.9, 2, "99% Ga 3s", "DFT's"], [279.4, 435.5, 4, "99% C 1s", "DFT's"]], "BEB_cross_section_Å²": {"10 eV": 0.0158, "12 eV": 0.784, "15 eV": 2.5, "20 eV": 5.89, "30 eV": 10.2, "50 eV": 13.4, "70 eV": 13.8, "100 eV": 13.3, "200 eV": 10.4, "500 eV": 6.24, "1000 eV": 3.85}, "its_peak": {"eV": 68, "Å²": 13.8}, "BEB_rate_coefficient_for_Maxwellian_electrons_m³_per_s": {"kT = 2 eV": 4.1e-16, "kT = 3 eV": 3.3e-15, "kT = 5 eV": 2.1e-14, "kT = 10 eV": 1e-13}, "agreement": "Its first level, at 9.89 eV, is 1% above ωB97M-V's vertical ionisation energy without its spin–orbit shift. Its peak is 8% above that on Hartree–Fock's levels, and its rate at kT = 3 eV is 16% above theirs."}, "in_ωB97M-V": {"dipole_moment_D": 2.9, "mean_polarisability_Å³": 11.4}, "atoms_in_ωB97X-D3(BJ)_Å": "Ga 0.000 0.000 0.000; C 0.698 0.575 -1.731; H 0.478 -0.186 -2.483; H 1.785 0.668 -1.673; H 0.277 1.528 -2.057; C -1.285 0.793 1.239; H -1.691 1.737 0.872; H -2.107 0.093 1.408; H -0.802 0.964 2.204; Br 0.866 -2.015 0.728", "run_times": ["ωB97X-D3(BJ) relaxations of a neutral species, with its vibrations, and its single points in four functionals and with spin–orbit coupling, and its ions at that structure, its Hartree–Fock orbitals and its dipole in small fields, in PySCF (10 atoms): 1,020 s on 4 vCPUs (AMD EPYC).", "ωB97X-D3(BJ) single points of a neutral and its cation, with the neutral's Hartree–Fock orbitals and G0W0 levels, in PySCF (10 atoms): 83 s on 4 vCPUs (AMD EPYC)."]}